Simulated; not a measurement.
{"reaction": "[Ce(NO₃)(H₂O)₈]³⁺ + e⁻ ⇌ [Ce(NO₃)(H₂O)₇]²⁺ + H₂O", "what": "Reduction of Ce(IV) with 1 × nitrate, at a net charge of +3, to Ce(III), with no proton", "ligand": {"name": "nitrate", "as_a_neutral_molecule": "HNO₃", "SMILES_without_its_movable_protons,_and_with_its_donors_numbered": "[O-:1][N+]([O-:2])=[O:3]"}, "about": "An equilibrium in water at 25 °C and infinite dilution, of the sort that decides what wet etches, cleans and polishes dissolve and keep in solution. A complex here has one central atom, and is given in its lowest form found, with whatever number of bound waters that has. Ions and ligands are crossed to fill series, so many of these species would really precipitate, polymerise or react further, or form too slowly to be seen, and none of that is considered.", "series": ["Reduction of M(IV) with 1 × nitrate, at a net charge of +3, to M(III), with no proton", "Reduction of Ce(IV) with 1 × L, at a net charge of +3, to Ce(III), with no proton", "Reduction of Ce(IV) with n × nitrate, at a net charge of +4 − n, to Ce(III), with no proton", "Reduction of Ce(IV) with 1 × nitrate, at a net charge of q, to Ce(III), with no proton"], "method": {"solvent": "There are two models of the water, both inside a continuum. The fuller one gives each solute 12 explicit outer waters, beyond any that are bound to its centre. The other has no outer waters. The continuum has no hydrogen bonds, and hydrates small or highly charged ions too weakly, so without outer waters a reaction that neutralises charge is often too favourable by many powers of ten.", "structures": "The learned potential OrbMol-v2, with a cheap continuum and corrections from DFT, searched the number of bound waters, the donors, the protons' places, the shape and the conformation. The lowest forms were then relaxed in B3LYP-D4 by PySCF, in C-PCM water with SMD's radii, with def2-SVP on H to F, def2-TZVP on heavier atoms (less the main groups' f functions), and diffuse functions on N, chalcogens and halogens. They were ranked by their free energy in ωB97M-V, the main method, less 8 kJ/mol for each bound water, which is our estimate of its gain from outer waters. The lowest was given outer waters, as were any close second and any likely form with one or two more bound waters, which may last only among outer ones. The lowest of those was then taken, by that method and the potential's vibrations, or by DFT's own where those were in doubt. It's used in every method. The model with no outer waters uses the form from which that cluster was begun, which needn't be its own lowest. Except under its clusters, a species is described below as it is with no outer waters.", "outer_waters": "The learned potential searched about 250 arrangements of the outer waters on that form, and B3LYP-D4 relaxed the whole of the likeliest cluster in which the solute keeps its protons and ligands. Its vibrations are from one-sided differences of DFT's forces, less the potential's estimate of their anharmonic error. A solute X has the chemical potential of X(H₂O)₁₂, less that of (H₂O)₁₂ at a twelfth of the liquid's concentration. One minimum so stands for the liquid's many arrangements. Bound waters may come off as it relaxes, which leaves more than 12 outer ones, and those further ones are subtracted at water's own chemical potential. The solute's conformation isn't searched again among the waters, so it may keep an inner hydrogen bond that they would really open. A free ligand, or an ion with only water's ligands, usually has the mean of two or three independent searches. Any CCSD(T) value with outer waters is ωB97M-V's, plus what CCSD(T) changes in the reaction without them, in which each proton is for this counted as H₃O⁺ less H₂O. There is none if a species has another form among the waters.", "free_energies": "All methods share the terms for nuclear motion: a rigid rotor with B3LYP-D4's unscaled harmonic vibrations, from differences of its forces, with Grimme's free-rotor entropy for modes under about 100 cm⁻¹. Small imaginary wavenumbers, which waters' nearly free turns often give, count as real. The terms include the spin's multiplicity and the symmetry number, which for a complex and its clusters is that of its donors on the nearest ideal polyhedron, halved if it's chiral and its ligand isn't. A linear complex has the whole molecule's, if that is larger. Other forms, conformers and orbital degeneracy aren't counted. Solutes are at 1 mol/L, and water is the pure liquid.", "stand_ins": "So it searched again, with a closed-shell element standing in for the centre, for the forms and outer waters of [Ce(NO₃)(H₂O)₈]³⁺, and for the forms and outer waters of [Ce(NO₃)(H₂O)₇]²⁺. DFT relaxed both results with the real element, and the second was taken if it was clearly lower or a new form.", "energies": "Final energies are single points by PySCF, in the def2-TZVPD basis with density fitting, in SMD's continuum of water at 25 °C, with SMD18's radii for Br and I and at least 2 Å for each metal. Elements past Kr have def2's scalar-relativistic core potentials, and there is no other relativity, no spin–orbit coupling and no counterpoise correction. The second continuum is C-PCM, with 1.2 times the van der Waals radii (1.32 Å for H, and at least 2.4 Å for metals) and no surface tensions. The values in a vacuum are on the same structures. There most ions with two or more negative charges don't bind their last electrons, which only the basis holds in. Ce has def2-TZVP, with no diffuse functions. Open shells are unrestricted. Several fillings of the centre's open shell were tried where its levels lie close. ", "water": "With outer waters, a water molecule's chemical potential is the step from (H₂O)₁₂ to (H₂O)₁₃, by the means of about 16 searches of each. Without them, it's that of one molecule in the continuum, at 55.34 mol/L.", "protons": "With outer waters, the proton's chemical potential is calculated, as the step from (H₂O)₁₂ to H⁺(H₂O)₁₂. Without them it isn't calculated: its hydration free energy is −1112.5 kJ/mol, which Tissandier and colleagues derived from measurements (as given by Kelly, Cramer and Truhlar, J. Phys. Chem. B 111, 408).", "electrons": "The electron is at the standard hydrogen electrode, with H₂ gas at 1 bar calculated in the same method.", "properties": "Charges, spins and Wiberg's bond orders are of ωB97M-V's orbitals in SMD, in intrinsic atomic orbitals that are built on the free atoms' Hartree–Fock orbitals. The frontier levels are that calculation's too, where the lowest empty one is often a diffuse state, and the dipole is about the centre of mass.", "tests": "Of 464 species that were searched again with twice the starts, 13 came out over 14 kJ/mol lower with outer waters, which is 2.5 powers of ten in a constant, and 13 as much higher. The largest fall was 25 kJ/mol. Of 925 searches of outer waters on ions that had several, 1 ended over 25 kJ/mol above their middle one, or the lower of two. Such a stray is left out, but wouldn't be noticed in a complex with a ligand, which nearly always has only one. In 189 reactions with no outer waters, ωB97M-V/def2-QZVPPD was 2.9 kJ/mol from the main method on average (4.2% of their free energies' mean size). In 189 reactions with no outer waters, ωB97M-V by Psi4 was 0.9 kJ/mol from the main method on average (1.3% of their free energies' mean size).", "runs": "The runs below include those on rival forms, whose warnings needn't apply to the forms that are used."}, "results": [{"model": "with 12 outer waters", "equation": "[Ce(NO₃)(H₂O)₈]³⁺ + e⁻ ⇌ [Ce(NO₃)(H₂O)₇]²⁺ + H₂O", "known_error": "Against 76 potentials that were measured, or follow from measured constants, ωB97M-V's values with 12 outer waters were 0.20 V off on average (34% of their mean size), with a mean error of +0.12. The other methods' average misses were: PBE0-D3(BJ) 0.19, r²SCAN-D4 0.31, CCSD(T) 0.08 (on 12). Between like-charged cases that differ only in the ion or the ligand, the 104 changes were off by 35% of their measured mean size, and 96% of the 83 of 0.2 V or more had the right sign. Within one oxidation state, the 46 changes were off by 14% of their measured mean size, and 100% of the 35 of 0.2 V or more had the right sign. The check of ωB97M-V, whose marks were 0.3 V, 50% and 85%, was passed. For the 11 with this case's charges, the mean error was +0.10, with a standard deviation of 0.11. For the 3 with this ion, the mean error was +0.38. Too few have this ligand to give an error for those.", "scatter": "Independent searches of one solute's outer waters scatter by about 6 kJ/mol, which here is a standard deviation of about 0.08 in the value.", "standard potential against the hydrogen electrode, in V": {"ωB97M-V": 2.37, "PBE0-D3(BJ)": 2.49, "r²SCAN-D4": 1.38}, "agreement": "The 3 methods agree in sign, and span 1.11, or 47% of ωB97M-V's value. They share the structures and the model of the water, whose errors aren't in that spread."}, {"model": "with no outer waters", "equation": "[Ce(NO₃)(H₂O)₈]³⁺ + e⁻ ⇌ [Ce(NO₃)(H₂O)₇]²⁺ + H₂O", "known_error": "Against 76 potentials that were measured, or follow from measured constants, ωB97M-V's values with no outer waters were 0.47 V off on average (83% of their mean size), with a mean error of +0.43. The other methods' average misses were: PBE0-D3(BJ) 0.36, r²SCAN-D4 0.27, LC-ωPBE-D3(BJ) 0.44, CCSD(T) 0.29 (on 12). Between like-charged cases that differ only in the ion or the ligand, the 104 changes were off by 29% of their measured mean size, and 99% of the 83 of 0.2 V or more had the right sign. Within one oxidation state, the 46 changes were off by 18% of their measured mean size, and 100% of the 35 of 0.2 V or more had the right sign. The check of ωB97M-V, whose marks were 0.3 V, 50% and 85%, was missed. For the 11 with this case's charges, the mean error was +0.71, with a standard deviation of 0.29. For the 3 with this ion, the mean error was +0.79. Too few have this ligand to give an error for those.", "standard potential against the hydrogen electrode, in V": {"ωB97M-V": 2.97, "PBE0-D3(BJ)": 2.81, "r²SCAN-D4": 1.77, "LC-ωPBE-D3(BJ)": 3.34}, "agreement": "The 4 methods agree in sign, and span 1.57, or 53% of ωB97M-V's value. They share the structures and the model of the water, whose errors aren't in that spread.", "in_another_continuum": {"ωB97M-V in C-PCM": 3.49}}], "free_energy's_parts_kJ_per_mol, with H₂ as the reductant": {"ωB97M-V energy in a vacuum": 12.1, "ωB97M-V SMD solvation": 898.0, "the protons' cited hydration": -1112.5, "B3LYP-D4 nuclear motion, with spin and symmetry": -83.8, "total with no outer waters": -286.3, "ωB97M-V change to the model with outer waters": 57.2, "total with 12 outer waters": -229.0}, "species": [{"species": "[Ce(NO₃)(H₂O)₈]³⁺", "spin": "singlet", "coordination_number": 9, "shape": "tricapped trigonal prismatic", "bonds_to_the_centre": [{"donor": "O of NO₃", "B3LYP-D4_lengths_Å": [2.364], "ωB97M-V_bond_orders": [0.59]}, {"donor": "H₂O", "B3LYP-D4_lengths_Å": [2.42, 2.451, 2.453, 2.455, 2.462, 2.467, 2.468, 2.485], "ωB97M-V_bond_orders": [0.49, 0.45, 0.45, 0.44, 0.43, 0.43, 0.43, 0.41]}], "ωB97M-V_charges_e": {"Ce": 1.53, "NO₃": -0.56, "H₂O, on average": 0.25}, "most_positive_proton": {"on": "O", "ωB97M-V_charge_e": 0.443, "B3LYP-D4_bond_length_Å": 0.972}, "ωB97M-V_levels_eV": {"highest filled": -11.012, "lowest empty": -3.531}, "ωB97M-V_dipole_D": 27.25, "ωB97M-V_SMD_solvation_energy_kJ_per_mol": -1983.7, "B3LYP-D4_zero_point_energy_kJ_per_mol": 558.7, "symmetry_number": 1, "searched": {"relaxations by the learned potential": 704, "constitutions ranked by DFT": 45, "forms that DFT began to relax": 17}, "other_forms": [{"form": "[Ce(NO₃)(H₂O)₇]³⁺", "spin": "singlet", "shape": "capped square antiprismatic", "donors": {"O of NO₃": 2, "H₂O": 7}, "free_energy_above_it_with_no_outer_waters_kJ_per_mol": {"ωB97M-V": -15.6, "PBE0-D3(BJ)": -18.3, "r²SCAN-D4": -16.3, "LC-ωPBE-D3(BJ)": -20.8}}, {"form": "[Ce(NO₃)(H₂O)₆]³⁺", "spin": "singlet", "shape": "dodecahedral", "donors": {"O of NO₃": 2, "H₂O": 6}, "free_energy_above_it_with_no_outer_waters_kJ_per_mol": {"ωB97M-V": -5.1, "PBE0-D3(BJ)": -13.8, "r²SCAN-D4": -3.9, "LC-ωPBE-D3(BJ)": -18.0}}], "B3LYP-D4_harmonic_wavenumbers_cm⁻¹": "37 66 68 81 106 108 117 120 128 130 139 143 156 159 167 171 173 185 188 193 203 210 213 220 231 242 244 257 262 268 274 279 290 316 365 368 375 380 385 395 428 443 532 544 551 562 567 579 620 651 699 750 822 842 1060 1305 1507 1549 1554 1555 1560 1564 1578 1588 1596 3435 3722 3725 3729 3729 3730 3730 3734 3775 3808 3808 3809 3812 3814 3814 3815", "B3LYP-D4_atoms_Å": "Ce 0.000 0.000 0.000; O -1.643 1.384 -0.988; N -1.726 2.175 -2.008; O -0.766 2.909 -2.271; O -2.763 2.170 -2.654; O 2.134 0.111 1.222; O -2.215 -0.100 1.123; O -0.128 1.720 1.742; O -1.392 -1.808 -0.906; O 0.224 -0.075 -2.457; O 1.308 1.857 -0.833; O 1.571 -1.772 -0.692; O -0.060 -1.622 1.839; H 0.728 2.461 -1.356; H 2.815 -0.556 1.032; H 2.093 0.198 2.189; H -2.232 -0.223 2.087; H -2.802 0.651 0.930; H 0.673 2.212 1.991; H -0.578 1.483 2.571; H -2.201 -1.966 -0.391; H -0.970 -2.675 -1.037; H 1.111 0.088 -2.820; H -0.121 -0.862 -2.912; H 1.771 2.397 -0.171; H 1.386 -2.224 -1.533; H 1.737 -2.475 -0.039; H 0.783 -2.028 2.101; H -0.696 -2.351 1.739", "forms_compared_with_outer_waters": {"about": "Each is from its own search, and as DFT left it. Their free energies are by ωB97M-V and B3LYP-D4's vibrations, since the learned potential's were in doubt here.", "forms": [{"form": "[Ce(NO₃)(H₂O)₈]³⁺", "spin": "singlet", "shape": "capped square antiprismatic", "donors": {"O of NO₃": 1, "H₂O": 8}, "free_energy_kJ_per_mol": 0}, {"form": "[Ce(NO₃)(H₂O)₇]³⁺", "spin": "singlet", "shape": "capped square antiprismatic", "donors": {"O of NO₃": 2, "H₂O": 7}, "free_energy_kJ_per_mol": 2}]}, "its_clusters_with_outer_waters": [{"hydrogen_bonds_given_to_the_outer_waters": 14, "hydrogen_bonds_taken_from_them": 3, "ωB97M-V_charge_on_them_e": 0.94, "B3LYP-D4_bonds_to_the_centre_Å": {"O of NO₃": [2.449], "H₂O": [2.376, 2.43, 2.434, 2.449, 2.47, 2.484, 2.486, 2.524]}, "ωB97M-V_chemical_potential_less_that_with_no_outer_waters_kJ_per_mol": -62.3}], "the_first_cluster's_B3LYP-D4_atoms_Å": "Ce 0.000 0.000 0.000; O -1.405 1.830 -0.819; N -1.302 2.758 -1.690; O -0.218 3.356 -1.820; O -2.288 3.046 -2.365; O 2.006 -0.334 1.228; O -2.268 0.152 1.098; O -0.001 1.520 1.947; O -1.715 -1.300 -1.137; O 0.356 0.254 -2.410; O 1.592 1.842 -0.490; O 1.099 -1.964 -0.917; O -0.397 -1.847 1.616; H 1.070 2.552 -0.939; H 2.729 -0.965 0.969; H 2.130 -0.144 2.193; H -2.455 -0.463 1.823; H -2.494 1.055 1.442; H 0.855 2.004 2.078; H -0.156 0.961 2.762; H -2.136 -1.990 -0.562; H -1.444 -1.725 -1.983; H 1.280 0.471 -2.683; H 0.062 -0.511 -2.961; H 1.983 2.244 0.331; H 1.948 -1.836 -1.417; H 1.288 -2.662 -0.246; H 0.355 -2.487 1.638; H -1.207 -2.376 1.380; O -0.719 -1.949 -3.599; H -0.162 -2.729 -3.751; H -1.286 -1.875 -4.383; O -0.335 -0.230 3.948; H -0.450 -0.931 3.273; H 0.625 -0.249 4.146; O 3.515 -1.639 -2.064; H 3.483 -0.702 -2.377; H 3.769 -2.179 -2.828; O 3.948 -2.080 0.593; H 3.998 -1.972 -0.387; H 4.835 -1.897 0.939; O 2.342 2.832 1.889; H 3.116 2.470 2.348; H 2.353 3.813 2.036; O 1.715 -3.550 1.237; H 1.733 -4.519 1.237; H 2.647 -3.244 1.174; O -2.650 -2.994 0.738; H -2.784 -3.946 0.620; H -3.448 -2.646 1.216; O 2.244 5.516 2.208; H 3.057 5.977 1.948; H 2.081 5.803 3.120; O 2.450 0.026 3.884; H 2.778 0.903 4.141; H 3.096 -0.603 4.242; O -2.529 2.706 1.973; H -2.861 2.824 2.876; H -1.558 2.613 2.068; O 3.001 0.943 -2.671; H 2.796 1.434 -1.846; H 3.396 1.579 -3.287; O -4.763 -1.886 2.018; H -4.815 -0.956 1.744; H -4.653 -1.849 2.982"}, {"species": "[Ce(NO₃)(H₂O)₇]²⁺", "spin": "doublet", "spins_tried": ["doublet"], "ωB97M-V_⟨S²⟩": 0.75, "coordination_number": 9, "shape": "capped square antiprismatic", "bonds_to_the_centre": [{"donor": "O of NO₃", "B3LYP-D4_lengths_Å": [2.656, 2.681], "ωB97M-V_bond_orders": [0.26, 0.25]}, {"donor": "H₂O", "B3LYP-D4_lengths_Å": [2.556, 2.577, 2.583, 2.585, 2.59, 2.595, 2.598], "ωB97M-V_bond_orders": [0.32, 0.31, 0.3, 0.3, 0.3, 0.3, 0.29]}], "ωB97M-V_charges_e": {"Ce": 1.5, "NO₃": -0.69, "H₂O, on average": 0.17}, "ωB97M-V_spin_on_the_centre": 1.01, "most_positive_proton": {"on": "O", "ωB97M-V_charge_e": 0.431, "B3LYP-D4_bond_length_Å": 0.971}, "ωB97M-V_levels_eV": {"highest filled": -9.298, "lowest empty": 0.23}, "ωB97M-V_dipole_D": 25.07, "ωB97M-V_SMD_solvation_energy_kJ_per_mol": -1055.0, "B3LYP-D4_zero_point_energy_kJ_per_mol": 475.1, "symmetry_number": 1, "searched": {"relaxations by the learned potential": 1056, "constitutions ranked by DFT": 69, "forms that DFT began to relax": 26}, "other_forms": [{"form": "[Ce(NO₃)(H₂O)₈]²⁺", "spin": "doublet", "shape": "capped square antiprismatic", "donors": {"O of NO₃": 1, "H₂O": 8}, "free_energy_above_it_with_no_outer_waters_kJ_per_mol": {"ωB97M-V": 13.2, "PBE0-D3(BJ)": 13.3, "r²SCAN-D4": 13.3, "LC-ωPBE-D3(BJ)": 17.1}}, {"form": "[Ce(NO₃)(H₂O)₆]²⁺", "spin": "doublet", "shape": "dodecahedral", "donors": {"O of NO₃": 2, "H₂O": 6}, "free_energy_above_it_with_no_outer_waters_kJ_per_mol": {"ωB97M-V": 3.3, "PBE0-D3(BJ)": -2.1, "r²SCAN-D4": 6.1, "LC-ωPBE-D3(BJ)": -3.4}}], "B3LYP-D4_harmonic_wavenumbers_cm⁻¹": "27 34 53 58 66 73 78 88 91 97 102 104 112 115 116 122 126 137 140 147 154 161 167 174 212 217 218 230 237 247 257 265 277 281 294 301 305 322 396 398 406 412 416 432 436 726 755 833 1103 1324 1484 1560 1562 1564 1566 1567 1567 1568 3754 3755 3756 3757 3757 3758 3758 3834 3834 3835 3837 3837 3838 3838", "B3LYP-D4_atoms_Å": "Ce 0.000 0.000 0.000; O 0.872 0.044 2.508; N 0.777 -1.192 2.758; O 0.366 -1.933 1.822; O 1.068 -1.649 3.859; O 2.211 -1.304 -0.399; O -0.827 -2.187 -1.033; O 0.732 0.398 -2.448; O -2.012 0.703 -1.480; O 2.001 1.645 0.037; O -0.830 2.284 0.858; O -2.189 -0.433 1.300; H -0.152 -2.843 -1.267; H 1.910 2.457 -0.486; H 2.242 -2.166 0.044; H -2.899 0.218 1.180; H -0.180 2.851 1.303; H -1.897 0.670 -2.443; H 1.692 0.458 -2.573; H -2.844 0.235 -1.302; H -1.391 -2.102 -1.818; H 2.447 -1.477 -1.324; H -2.601 -1.297 1.140; H 0.429 -0.257 -3.097; H -1.262 2.851 0.199; H 2.836 1.243 -0.253", "forms_compared_with_outer_waters": {"about": "Each is from its own search, and as DFT left it. Their free energies are by ωB97M-V and B3LYP-D4's vibrations, since the learned potential's were in doubt here.", "forms": [{"form": "[Ce(NO₃)(H₂O)₇]²⁺", "spin": "doublet", "shape": "tricapped trigonal prismatic", "donors": {"O of NO₃": 2, "H₂O": 7}, "free_energy_kJ_per_mol": 0}, {"form": "[Ce(NO₃)(H₂O)₇]²⁺", "spin": "doublet", "shape": "square antiprismatic", "donors": {"O of NO₃": 1, "H₂O": 7}, "free_energy_kJ_per_mol": 33}]}, "its_clusters_with_outer_waters": [{"hydrogen_bonds_given_to_the_outer_waters": 14, "hydrogen_bonds_taken_from_them": 5, "ωB97M-V_charge_on_them_e": 0.63, "B3LYP-D4_bonds_to_the_centre_Å": {"O of NO₃": [2.689, 2.799], "H₂O": [2.565, 2.57, 2.577, 2.58, 2.582, 2.585, 2.589]}, "ωB97M-V_chemical_potential_less_that_with_no_outer_waters_kJ_per_mol": -21.2}], "the_first_cluster's_B3LYP-D4_atoms_Å": "Ce 0.000 0.000 0.000; O 1.095 0.289 2.439; N 0.906 -0.861 2.929; O 0.427 -1.732 2.157; O 1.179 -1.111 4.099; O 2.152 -1.404 -0.199; O -0.766 -2.376 -0.649; O 0.675 0.237 -2.489; O -2.131 0.397 -1.372; O 1.973 1.665 -0.117; O -0.861 2.365 0.579; O -1.902 -0.181 1.719; H -0.061 -3.065 -0.592; H 1.831 2.260 -0.885; H 1.970 -2.369 -0.167; H -2.624 0.470 1.573; H -0.450 2.693 1.417; H -1.987 0.220 -2.326; H 1.564 -0.138 -2.685; H -2.888 -0.185 -1.128; H -1.292 -2.557 -1.464; H 2.600 -1.249 -1.060; H -2.312 -1.073 1.688; H 0.029 -0.122 -3.142; H -0.777 3.090 -0.095; H 2.891 1.337 -0.238; O 4.606 0.949 -0.745; H 5.154 1.728 -0.929; H 5.127 0.412 -0.126; O -4.127 -1.472 -0.899; H -3.881 -1.964 -0.081; H -5.082 -1.317 -0.855; O -2.808 -2.703 1.153; H -2.014 -2.793 0.573; H -2.894 -3.530 1.649; O -1.461 -0.544 -3.932; H -1.872 -1.412 -3.703; H -1.763 -0.310 -4.822; O -0.682 4.291 -1.309; H -1.490 4.323 -1.845; H -0.003 3.865 -1.886; O 1.281 2.893 -2.539; H 1.015 1.958 -2.715; H 1.881 3.150 -3.255; O -2.523 -2.717 -2.735; H -3.270 -2.372 -2.189; H -2.795 -3.590 -3.056; O 1.318 -4.041 -0.155; H 1.170 -4.369 0.768; H 1.671 -4.781 -0.669; O 0.314 2.944 2.979; H -0.330 3.090 3.688; H 0.611 2.019 3.091; O -3.514 2.008 1.210; H -4.033 1.911 0.397; H -2.615 2.280 0.906; O 0.816 -4.479 2.480; H -0.013 -4.937 2.684; H 0.607 -3.523 2.562; O 3.286 -0.589 -2.590; H 3.826 -1.157 -3.158; H 3.906 -0.007 -2.093"}], "run_times": ["a search by a learned potential (OrbMol-v2, with a cheap continuum), with single points by B3LYP-D4 in C-PCM water in PySCF, 3 runs (3 to 29 atoms): 18 to 850 s each on 8 vCPUs (AMD EPYC, Intel Xeon).", "relaxation of the likeliest forms by B3LYP-D4 in C-PCM water, in PySCF, 7 runs (23 to 29 atoms): 1,112 to 2,878 s each on 16 vCPUs (AMD EPYC, Intel Xeon).", "a search by a learned potential (OrbMol-v2, with a cheap continuum), with single points and forces by B3LYP-D4 in C-PCM water in PySCF, 4 runs (29 atoms): 1,069 to 2,016 s each on 8 vCPUs (AMD EPYC, Intel Xeon).", "a search by a learned potential (OrbMol-v2, with a cheap continuum and a closed-shell stand-in for the centre), with single points and forces by B3LYP-D4 in C-PCM water in PySCF, 3 runs (29 atoms): 1,432 to 3,197 s each on 8 vCPUs (AMD EPYC).", "relaxation of the likeliest forms by B3LYP-D4 in C-PCM water, in PySCF (3 atoms): 17 s on 4 vCPUs (AMD EPYC).", "vibrations by B3LYP-D4 in C-PCM water, in PySCF, 2 runs (2 to 3 atoms): 5 to 7 s each on 4 vCPUs (AMD EPYC).", "def2-TZVPD single points in PySCF, in four functionals in SMD water, and in ωB97M-V also in C-PCM and a vacuum, 6 runs (2 to 23 atoms): 5 to 1,632 s each on 4 vCPUs (AMD EPYC, Intel Xeon).", "def2-TZVPD single points in PySCF, in four functionals in SMD water, and in ωB97M-V also in C-PCM and a vacuum, 7 runs (26 to 29 atoms): 788 to 1,467 s each on 8 vCPUs (AMD EPYC, Intel Xeon).", "vibrations by B3LYP-D4 in C-PCM water, in PySCF, 3 runs (23 to 26 atoms): 1,023 to 1,574 s each on 16 vCPUs (AMD EPYC).", "vibrations by B3LYP-D4 in C-PCM water, in PySCF, 3 runs (26 to 29 atoms): 1,055 to 1,569 s each on 32 vCPUs (AMD EPYC, Intel Xeon).", "a search of outer waters by a learned potential (OrbMol-v2, with a cheap continuum), 4 runs (62 to 65 atoms): 1,013 to 2,144 s each on 32 vCPUs (AMD EPYC, Intel Xeon).", "relaxation with outer waters by B3LYP-D4 in C-PCM water, in PySCF, 8 runs (62 to 65 atoms): 972 to 4,482 s each on 32 vCPUs (AMD EPYC, Intel Xeon).", "a search of outer waters by a learned potential (OrbMol-v2, with a cheap continuum), with a closed-shell stand-in for the centre, 4 runs (62 to 65 atoms): 1,288 to 2,177 s each on 32 vCPUs (AMD EPYC, Intel Xeon).", "def2-TZVPD single points in PySCF, in three functionals in SMD water, 4 runs (62 to 65 atoms): 1,614 to 2,134 s each on 32 vCPUs (AMD EPYC, Intel Xeon).", "vibrations with outer waters by B3LYP-D4 in C-PCM water, in PySCF, 22 runs (62 to 65 atoms): 2,653 to 8,328 s each on 32 vCPUs (AMD EPYC, Intel Xeon).", "a search by a learned potential (OrbMol-v2, with a cheap continuum and a closed-shell stand-in for the centre), with single points by B3LYP-D4 in C-PCM water in PySCF (32 atoms): 1,125 s on 8 vCPUs (Intel Xeon).", "relaxation by B3LYP-D4 in C-PCM water, in PySCF (2 atoms): 17 s on 4 vCPUs (AMD EPYC)."]}